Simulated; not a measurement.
{"formula": "CaOsF6", "space_group": "R-3", "property": "Bader charges", "method": {"name": "r²SCAN, with Bader's analysis of the density", "program": "our DFT code", "known_error": "In our tests on over 100 crystals, our DFT code's and VASP's mean charges of an element differed by 0.01 e in the median, and by about 0.3 e at most, in perchlorates, where our DFT code's match a calculation with all the electrons."}, "notes": ["A Bader charge is not an oxidation state: in a salt it's usually smaller, and in an alloy it also counts how the atoms share the space.", "Our own script averages the atoms' charges, and gives any maximum of the density on a bond between two like atoms of a non-metal or metalloid to those atoms.", "The values leave out spin–orbit coupling.", "The remaining notes are on the crystal's structure and ground state.", "The magnetic orders were compared without spin–orbit coupling, which is strong on Os, and can change which is lowest.", "r²SCAN can choose the wrong magnetic order, or give one to a crystal that really has none."], "caution": "The crystal's structure or ground state is in some doubt; see the notes after the results.", "structure": {"cell": {"a": 5.311, "c": 15.004}, "sites": [["Ca", "3a", 0, 0, 0], ["Os", "3b", 0, 0, 0.5], ["F", "18f", 0.0305, 0.3817, 0.2441]], "relaxed_in": "r²SCAN", "starting_structure": "a calculated one, made by putting other elements into a structure from the Materials Project or the Crystallography Open Database and relaxing it with the learned potential PET-OMat"}, "values": {"mean_charges_e": {"Ca": 1.72, "Os": 2.39, "F": -0.68}, "mean_basin_volumes_Å3": {"Ca": 12.0, "Os": 12.0, "F": 16.1}}, "ground_state": {"method": "r²SCAN", "program": "our DFT code", "energy_above_hull_meV_per_atom": 0, "magnetic_order": "antiferromagnetic", "kind_of_order_is_decided_in_this_method": false}, "notes_on_the_results": {"notes": ["The remaining notes are on the crystal's structure and ground state.", "The magnetic order is undecided, since the lowest states are too close to rank with confidence.", "In its magnetic order, a distortion strains the crystal by up to 1.8% and shifts atoms by up to 0.04 Å, which is averaged out in the structure that is given.", "Without a U, the gap in r²SCAN of a compound with moments on an open d shell can be several times too narrow.", "By the formula's charges, its Os has four 5d electrons, and in an octahedron spin–orbit coupling usually leaves such an ion with no moment (J = 0). So the real crystal may well have no moments on Os, and no order of them. In our tests K₂OsBr₆ and Ba₂YIrO₆ kept their moments even with the coupling, though both are really non-magnetic (Warzanowski et al., doi:10.1103/PhysRevB.108.125120, 2023; and Hammerath et al., arXiv:1707.06027, 2017)."]}, "run_times": {"this_property": ["Our DFT code, r²SCAN single point with Bader charges (16 atoms, 168 k-points, spin-polarised): 36 s on 16 vCPUs (Intel Xeon)."]}}